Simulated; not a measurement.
{"formula": "K2AuP", "space_group": "Cmcm", "property": "point defect", "of": {"defect": "Tm on Au's site"}, "method": {"name": "HSE06 supercell at one k-point, with the atoms held where r²SCAN+rVV10 left them after a search in PBEsol, and corrected for its size, with the 4f electrons of Tm held in the core, as many as Tm³⁺ has", "program": "VASP 6.6.1, with our DFT code for the band gap and the permittivities, and pydefect 0.10.1 for the correction", "known_error": "This sort of defect wasn't checked systematically, but donors' levels deeper than 0.1 eV were 0.3 eV from measured ones on average, and anion vacancies' 0.5 eV; any level at which the 4f shell of Tm gains or loses an electron is missing, and so is any charge that needs one."}, "notes": ["Charges from +2 to −2 were calculated, in a supercell of 48 atoms whose images lie 9.7 Å apart. There, at one mean-value k-point, away from Γ, VASP relaxed 17 defect structures with PBEsol, and then, with r²SCAN+rVV10, the best at each charge that the defect held. A relaxation stops, often at its first step in the second functional, once it is predicted to gain under 4 meV more in the first or 8 meV in the second, and that gain is counted. One that runs out of steps may have up to 50 meV left. The size correction (after Kumagai and Oba) uses a static permittivity of 7.5 to 15.5 by axis.", "Only the nearest neighbours are listed, so longer bonds may be left out.", "The remaining notes are on the crystal's structure and ground state.", "The gap in r²SCAN+rVV10 is typically 20 to 30% too narrow, by our tests."], "caution": "Some of these results are doubtful; see the notes after them.", "values": {"host_band_gap_eV": 1.49, "stable_charges": [2, 1, 0], "transition_levels": [{"charges": "+2/+1", "above_valence_band_eV": 0.11, "below_conduction_band_eV": 1.38}, {"charges": "+1/0", "above_valence_band_eV": 0.74, "below_conduction_band_eV": 0.75}]}, "structure": {"cell": {"a": 9.68, "b": 7.396, "c": 6.086}, "sites": [["K", "8g", 0.1716, 0.3541, 0.25], ["Au", "4a", 0, 0, 0], ["P", "4c", 0, 0.7485, 0.25]], "relaxed_in": "r²SCAN+rVV10", "starting_structure": "a measured one from the Crystallography Open Database"}, "ground_state": {"method": "r²SCAN+rVV10", "program": "our DFT code", "energy_above_hull_meV_per_atom": 0, "magnetic_order": "none"}, "notes_on_the_results": {"notes": ["VASP then ran HSE06 on four of the defect's structures and on the perfect cell, with the atoms held. Those are the states that were stable in r²SCAN or might become so, and the hybrid hasn't tested any other charge. The valence-band top is the perfect cell's highest level, moved by r²SCAN's step from its k-point to the true top, and the gap of 1.5 eV is HSE06's by our DFT code. These values leave out spin–orbit coupling, which narrows the ground state's gap by 0.10 eV.", "As the Fermi level rises through the gap, the defect's charge goes from +2 to +1, then 0. (+2/+1) lies 0.11 eV above the valence-band top and 1.38 eV below the conduction-band bottom. (+1/0) lies 0.74 eV above the valence-band top and 0.75 eV below the conduction-band bottom. No negative state was found to be stable in the gap (though the crossing (0/−1) lies only 0.46 eV inside the conduction band).", "Counting from the valence-band top, the study from r²SCAN+rVV10's energies, in the same gap, has (+2/+1) at 0.15 eV; (+1/0) at 0.84 eV.", "At a charge of +2, it has 2 P at 2.57 Å and 2 Au at 2.91 Å, where Au had 2 P at 2.40 Å and 2 Au at 3.04 Å, and lies 0.8 Å off the site. At a charge of +1, with one unpaired electron and 66% of the atoms' spin on one Tm, it has 2 P at 2.62 Å and 2 Au at 2.91 Å, where Au had 2 P at 2.40 Å and 2 Au at 3.04 Å. At a charge of 0, it has 2 P at 2.62 Å and 2 Au at 2.97 Å, where Au had 2 P at 2.40 Å and 2 Au at 3.04 Å.", "The 4f electrons of Tm are held in the core, so any band edge, level or trapping that they would bring is left out. That near the valence-band top, and at so high a charge, (+2/+1) may not lie in the gap at all, given the error of the correction for the cell's size."]}, "run_times": {"this_property": ["Our DFT code, r²SCAN single point, 2 runs (8 atoms): 8 s (48 k-points) and 9 s (180 k-points) on 4 vCPUs (AMD EPYC).", "Our DFT code, r²SCAN single point with band energies, 2 runs (8 atoms, 48 k-points): 8 s (bands at 8 k-points) and 9 s (bands at 70 k-points) on 4 vCPUs (AMD EPYC).", "Our DFT code, HSE06 single point with band energies (8 atoms, 105 k-points, bands at 1 k-point): 71 s on 16 vCPUs (AMD EPYC).", "Our DFT code, r²SCAN single point with band energies (8 atoms, 105 k-points, bands at 4 k-points): 8 s on 4 vCPUs (AMD EPYC).", "Our DFT code, r²SCAN DFPT Γ-point phonons, permittivity and Born charges with their ground state (8 atoms, 5×5×5 k-mesh, further k-points of its own for the field's response): 44 s on 16 vCPUs (AMD EPYC).", "pydefect, finite-size charge corrections, 20 runs: 2 to 3 s each on 4 vCPUs, summing to 45 s.", "Its runs, timed or not, include those on the perfect crystal, and the semilocal search for the defect's structures."]}}